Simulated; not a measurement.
{"formula": "Ni2Cu8Au", "space_group": "C2/m", "property": "electric field gradients and quadrupole couplings", "method": {"name": "r²SCAN", "program": "our DFT code", "known_error": "These runs use's own PAW data, which differ from the ground state's."}, "notes": ["The gradients are for atoms at rest. Vzz is the tensor's principal value of largest size. A coupling is the size of eQVzz/h, for the isotope's tabulated quadrupole moment Q (Stone, IAEA, INDC(NDS)-0833, 2021). A site's number counts its element's sites in the structure's order.", "Spin–orbit coupling is left out, which can move the gradients at and beside Au. In our tests it moved some heavy elements' by next to nothing, and Bi's in Bi₂Se₃ by over half."], "caution": "Some of these results are doubtful; see the notes after them.", "structure": {"cell": {"a": 13.078, "b": 3.604, "c": 5.709, "beta": 105.06}, "sites": [["Ni", "4i", 0.2712, 0, 0.3659], ["Cu", "4i", 0.0957, 0, 0.4654], ["Cu", "4i", 0.1864, 0, 0.9101], ["Cu", "4i", 0.3572, 0, 0.8042], ["Cu", "4i", 0.4498, 0, 0.2826], ["Au", "2a", 0, 0, 0]], "relaxed_in": "r²SCAN", "starting_structure": "a calculated one from the Alexandria database"}, "values": {"sites": {"Ni": {"Vzz_1e21_V_per_m2": -0.5, "asymmetry": 0.1, "isotope": "61Ni", "quadrupole_coupling_size_MHz": 1.94, "highest_NQR_line_MHz": 0.973}, "Cu1": {"Vzz_1e21_V_per_m2": -0.44, "asymmetry": 0.96, "isotope": "63Cu", "quadrupole_coupling_size_MHz": 2.34, "highest_NQR_line_MHz": 1.34}, "Cu2": {"Vzz_1e21_V_per_m2": -0.47, "asymmetry": 0.72, "isotope": "63Cu", "quadrupole_coupling_size_MHz": 2.51, "highest_NQR_line_MHz": 1.36}, "Cu3": {"Vzz_1e21_V_per_m2": 1.18, "asymmetry": 0.29, "isotope": "63Cu", "quadrupole_coupling_size_MHz": 6.29, "highest_NQR_line_MHz": 3.19}, "Cu4": {"Vzz_1e21_V_per_m2": 0.75, "asymmetry": 0.69, "isotope": "63Cu", "quadrupole_coupling_size_MHz": 3.98, "highest_NQR_line_MHz": 2.14}, "Au": {"Vzz_1e21_V_per_m2": 2.77, "asymmetry": 0.89, "Vzz_axis": "along b", "isotope": "197Au", "quadrupole_coupling_size_MHz": 36.6, "highest_NQR_line_MHz": 20.6}}}, "ground_state": {"method": "r²SCAN", "program": "our DFT code", "energy_above_hull_meV_per_atom": 32, "magnetic_order": "none"}, "notes_on_the_results": {"notes": ["At Au, a coarser mesh of k-points changes the gradient by 6%.", "By Löwdin's projections in our DFT code, Au's d orbitals hold 9.75 electrons, and dxy + dx²−y² − (dxz + dyz)/2 − dz² is −0.01, with z along the axis of Vzz. These counts move charge from anions to cations, so they compare only between sites with like neighbours, and to about 0.03 electron. A positive imbalance makes Vzz more positive, but uneven p orbitals, which aren't counted, often outweigh it.", "The gradient at Au is less sure than the known error says. Those of linear gold(I) were 11 to 38% too small, and those of square-planar gold(III) up to 1.9 mm/s off, most of all where the measured one is near zero.", "The gradient at Ni is less sure than the known error says. In our repeats of gradients over 0.3 × 10²¹ V/m² that passed our other checks, our DFT code's and VASP's sizes differed by over a quarter at 17 of 48 sites of Ni, against 4% of the sites of most other elements.", "At Ni, Cu1, Cu2, Cu3 and Cu4, a coarser mesh of k-points may change the gradient by up to a quarter, or by 0.04 × 10²¹ V/m² where it is small.", "Where the asymmetry is near 1, Vzz's sign and axis say little."]}, "run_times": {"this_property": ["Our DFT code, r²SCAN single point with electric field gradients (11 atoms, 1,440 k-points): 29 s on 16 vCPUs (Intel Xeon).", "Our DFT code, r²SCAN single point with electric field gradients on a coarser k-mesh as a check (11 atoms, 756 k-points): 42 s on 4 vCPUs (Intel Xeon).", "Our DFT code, r²SCAN single point (11 atoms, 756 k-points): 23 s on 16 vCPUs (AMD EPYC).", "Together these used 17 vCPU-minutes."]}}